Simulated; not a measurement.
{"formula": "Ag3SbSe4", "space_group": "I-42m", "property": "electronic permittivity and Born charges", "method": {"name": "HSE06 perturbation theory, with the ions held, on the structure from r²SCAN+rVV10", "program": "dft", "known_error": "In our tests of HSE06 on 19 crystals without moments, the electronic permittivity was typically 2% from the measured one, and at worst 35% too low."}, "notes": ["HSE06, or a U, can also open a gap in a crystal that is really a metal, and an insulator's response then doesn't apply to it.", "The structure's stability wasn't tested in HSE06.", "The remaining notes are on the crystal's structure and ground state.", "The ground state's two gaps alone don't show whether spin–orbit coupling has inverted the bands.", "r²SCAN+rVV10 puts Cu's and Ag's filled d levels too high, so such a compound's gap is typically 0.6 to 1.1 eV too narrow, and can close."], "caution": "Some of these results are doubtful; see the notes after them.", "structure": {"cell": {"a": 6.04, "c": 11.898}, "sites": [["Ag", "2a", 0, 0, 0], ["Ag", "4d", 0, 0.5, 0.25], ["Sb", "2b", 0, 0, 0.5], ["Se", "8i", 0.2414, 0.2414, 0.3765]], "relaxed_in": "r²SCAN+rVV10", "starting_structure": "a calculated one from the Alexandria database"}, "values": {"electronic_permittivity": null, "refractive_index": null, "principal_refractive_indices": null, "birefringence": null, "reflectance_below_the_gap": null, "electronic_polarisability_Å3_per_formula_unit": null, "electronic_permittivity_tensor": null, "born_charges_e": null}, "ground_state": {"method": "r²SCAN+rVV10", "program": "dft", "energy_above_hull_meV_per_atom": 52, "magnetic_order": "none"}, "notes_on_the_results": {"notes": ["The numbers that follow are only as calculated, and are too unsure to count as results. The response to a field didn't converge with the k-points of our usual mesh, and no finer one was run.", "Electronic permittivity ε∞, with the ions held: 8.22 in the plane of a and b and 8.66 along c, with a mean of 8.36. Well below the gap and above the vibrations, the mean gives a refractive index of 2.892, and the birefringence is 0.077, with the higher index for a field along c.", "Born charges in e, as means over directions: Ag1 +1.31 (principal values +1.02, +1.46 and +1.46), Ag2 +1.32, Sb +2.56, Se −1.63 (principal values −2.35, −1.33 and −1.21).", "The crystal has no gap in r²SCAN+rVV10, and a separate run found one of 0.51 eV in HSE06. Band gap in HSE06, with spin–orbit coupling: 0.42 eV, against 0.51 eV without it.", "Where the gap without exact exchange is narrow or closed, as it is here, HSE06's electronic permittivity can be far off."]}, "run_times": {"this_property": ["HSE06 single point (8 atoms, 36 k-points): 24 s on 16 vCPUs (AMD EPYC).", "HSE06 DFPT permittivity and Born charges with their ground state (8 atoms, 36 k-points): 18 min on 16 vCPUs (AMD EPYC).", "Together these used 4.8 vCPU-hours."]}}